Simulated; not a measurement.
{"material": "amorphous SiO₂/largely crystalline HfO₂ with an oxide layer of 50% Sn and 50% Te", "family": "dipole layers between amorphous silica and largely crystalline hafnia", "design": {"dopant": "Sn", "codopant": "Te", "share": 50}, "added_cations_1e14_per_cm2": {"Sn": 3.63, "Te": 3.63}, "method": "Learned potentials made this structure. NEP89 quenched the two films, and PET-MAD relaxed them, and then, with every mass set to 25 u, melted the middle of the stack at 5000 K, held it at 3200 K for 4.5 ps, cooled it to 1400 K in 9 ps and then to 100 K, and relaxed it. r²SCAN at 500 eV (PAW, Γ point, dipole correction) then relaxed it for up to 12 steps, towards 0.12 eV/Å. Atoms tagged 0 stayed where the potentials put them, and those tagged 2 moved as one body. The undoped stacks' and crystalline oxides' values were calculated beforehand in the DFT code, with the same PAW files. A threshold shift is the vacuum step of a blank, which is the same stack with a layer of HfO₂, less this stack's.", "check_against_measurements": "This method missed its check: for six elements, differences between mean shifts were 0.32 V off, where 0.25 was allowed and predicting no change gives 0.44. That supports a large change's direction, and not its size. The other quantities are unchecked. No measured shift was compared for Sn. No measured shift was compared for Te.", "limits": "There is no silicon channel, gate metal or fixed charge, and the layer was put at the interface by hand. The potentials have no explicit long-range electrostatics. PET-MAD's energies favour large dipoles more than r²SCAN's do, so it probably exaggerates differences between layers. The slab's free faces can set its gap. The melt's height is fixed by an assumed volume for each oxide, which the added thickness mostly repeats.", "note": "This is one small glass. Its step scatters from glass to glass by 0.6 to 1.2 V, depending on the layer, so only the mean of many is a prediction. A state's shares are as the DFT code divides it among the atoms, and another division would give other shares.", "zero_of_the_shifts": "The blank only adds HfO₂ to HfO₂, which should shift nothing, yet its vacuum step lies 0.26 ± 0.05 V from that of the stack with no layer, for an unknown cause. So the zero of these shifts is unsure by about that much, and those from the blank were mostly more negative than the measured ones.", "threshold_shift_of_all_cells_V": {"mean": -0.39, "standard_error": 0.078, "cells": 126, "mean_from_the_stack_with_no_layer": -0.134}, "r2SCAN": {"vacuum_step_hafnia_less_silica_eV": -1.968, "slab_gap_eV": 0.923, "highest_filled_state_shares": {"O": 0.93, "Si": 0.07, "Hf": 0.0, "Te": 0.0, "Sn": 0.0}, "lowest_empty_state_shares": {"O": 0.46, "Si": 0.02, "Hf": 0.02, "Te": 0.4, "Sn": 0.1}, "threshold_shift_V": 0.346, "largest_force_left_eV_per_angstrom": 0.208, "dopants": {"Sn": {"effective_coordination_number": 4.54, "oxygen_bond_angstrom": 2.007, "share_of_its_oxygens_on_Si": 0.32, "share_of_its_oxygens_on_Hf": 0.47}, "Te": {"effective_coordination_number": 3.06, "oxygen_bond_angstrom": 1.897, "share_of_its_oxygens_on_Si": 0.23, "share_of_its_oxygens_on_Hf": 0.46}}, "Si_O_Si_bridges": 42, "oxygens_on_one_Si": 12, "O_O_bonds": 0}, "structure_from_the_learned_potentials": {"cell_angstrom": [10.5, 10.5, 30.0], "elements": "O Si O Si O O O Si Si Si Si O O O O O O O Si O O O O O O O O Si Si O O O Si Si Si Si O O O O O Si O Si Si O O Si O O O Si Si Si O O Si O O O O O O O O O O Si Si O O Si O O O O Hf O Hf O Hf O O O O O O O Hf O O O O Hf O Hf Hf Hf Hf Hf O O O O O O O O Hf Hf O O O O O O O O Hf Hf O O Hf O Hf O O Hf O Hf O Hf O O Hf O Hf O Hf Hf O Hf O O O O O Te Te O O O O O O Sn O O O O O Te Sn Te Sn O Sn O", "tags": "111000110111011110001100110111010010110011110001111000000001000001000001122112111111121221121221221122221211112111222112122222222112112122121122111111111111111111111111", "positions_angstrom": [[7.688, 7.951, 18.892], [1.403, 1.198, 14.726], [7.952, 1.524, 10.453], [8.991, 2.382, 6.518], [5.299, 9.043, 7.417], [9.316, 6.219, 5.432], [6.995, 2.704, 17.219], [9.473, 1.708, 10.884], [4.609, 7.704, 8.0], [3.057, 2.093, 12.402], [8.113, 4.61, 14.146], [2.048, 9.937, 10.262], [9.418, 9.768, 7.779], [9.311, 3.67, 13.665], [7.301, 5.585, 10.252], [2.962, 6.614, 11.771], [4.183, 5.195, 9.843], [3.86, 3.095, 8.305], [1.38, 1.75, 6.877], [6.755, 5.609, 5.424], [1.78, 4.302, 9.735], [4.516, 7.71, 9.653], [10.026, 8.776, 5.431], [5.055, 3.831, 6.165], [7.675, 5.64, 12.953], [6.02, 2.894, 9.473], [8.08, 2.36, 7.872], [4.25, 6.514, 10.729], [0.332, 4.569, 10.416], [2.515, 3.572, 12.734], [10.437, 7.407, 7.629], [4.978, 7.755, 18.697], [5.292, 5.45, 6.098], [2.692, 6.386, 6.449], [2.632, 0.806, 9.569], [8.342, 5.941, 9.057], [5.436, 6.451, 11.831], [9.823, 5.521, 9.593], [0.071, 2.704, 6.79], [8.96, 0.892, 5.813], [4.596, 2.052, 12.978], [9.884, 10.457, 13.221], [0.418, 5.178, 11.893], [0.553, 9.71, 10.731], [9.948, 10.167, 6.281], [8.339, 5.241, 7.617], [8.464, 3.611, 5.599], [7.103, 1.841, 9.07], [9.55, 1.335, 12.469], [0.342, 9.509, 12.328], [6.838, 3.693, 14.512], [4.161, 2.634, 6.783], [5.199, 0.071, 7.932], [8.218, 5.172, 5.998], [0.951, 0.298, 6.278], [2.693, 2.35, 6.111], [10.4, 7.28, 5.999], [2.547, 5.174, 7.542], [3.906, 0.121, 8.91], [10.377, 8.45, 10.023], [8.208, 7.57, 8.898], [5.4, 6.366, 7.465], [3.919, 6.022, 5.414], [6.625, 0.3, 8.639], [1.715, 1.569, 8.44], [2.969, 1.774, 10.825], [4.995, 1.237, 6.806], [9.597, 8.398, 8.629], [3.162, 4.442, 8.87], [3.12, 7.67, 7.343], [1.366, 6.71, 5.597], [7.039, 6.305, 11.666], [2.656, 1.034, 18.712], [1.792, 9.768, 24.581], [1.793, 6.27, 24.586], [2.858, 9.132, 17.748], [9.573, 4.671, 20.367], [1.79, 2.767, 24.582], [1.178, 6.326, 18.89], [5.39, 6.55, 21.0], [3.899, 1.049, 20.46], [7.656, 10.399, 17.322], [0.175, 6.397, 20.895], [0.271, 8.196, 18.879], [10.328, 0.694, 18.718], [4.197, 4.52, 22.572], [5.213, 0.942, 18.745], [9.446, 4.526, 22.571], [2.943, 8.019, 24.157], [5.416, 9.707, 20.789], [0.198, 9.824, 20.905], [9.45, 8.018, 22.572], [7.314, 0.968, 15.019], [2.939, 1.018, 24.154], [6.718, 1.021, 22.768], [9.263, 7.981, 20.401], [0.357, 9.768, 23.052], [5.608, 6.27, 23.056], [3.789, 0.738, 17.074], [6.815, 9.927, 19.26], [9.443, 1.024, 22.569], [1.472, 4.52, 22.767], [9.483, 9.772, 24.52], [9.481, 2.772, 24.522], [6.696, 5.782, 17.527], [9.485, 6.27, 24.528], [1.058, 2.747, 14.984], [7.67, 4.154, 19.676], [1.314, 9.973, 19.108], [8.346, 6.539, 16.981], [6.722, 4.521, 22.766], [2.81, 6.486, 20.26], [10.129, 2.795, 20.895], [8.189, 6.284, 20.755], [4.193, 1.019, 22.572], [7.044, 6.269, 24.585], [4.234, 9.771, 24.53], [0.004, 0.288, 14.659], [6.59, 6.014, 19.516], [8.188, 1.02, 24.154], [4.379, 2.362, 16.104], [4.234, 6.267, 24.525], [8.193, 8.019, 24.156], [1.477, 8.019, 22.766], [2.939, 4.517, 24.156], [7.041, 2.772, 24.583], [6.724, 8.018, 22.768], [5.604, 2.771, 23.056], [7.043, 9.768, 24.582], [6.252, 2.844, 19.153], [1.559, 5.777, 14.333], [5.605, 9.769, 23.057], [5.459, 2.417, 20.94], [8.183, 9.703, 20.675], [0.354, 2.77, 23.053], [4.916, 4.474, 19.33], [8.191, 4.52, 24.155], [1.468, 1.019, 22.765], [9.401, 0.969, 20.449], [0.356, 6.271, 23.056], [2.789, 2.609, 20.922], [4.026, 8.063, 20.561], [4.199, 8.025, 22.575], [4.231, 2.769, 24.524], [5.887, 9.152, 13.67], [8.462, 9.638, 13.416], [2.132, 1.033, 13.256], [3.151, 6.504, 13.714], [3.941, 7.737, 17.073], [8.667, 5.401, 15.44], [5.044, 9.671, 16.472], [10.129, 3.1, 10.546], [2.817, 9.696, 20.537], [1.306, 4.473, 19.564], [10.291, 0.517, 10.185], [3.213, 4.453, 20.508], [4.373, 5.181, 14.264], [2.251, 0.5, 15.873], [7.644, 1.327, 19.547], [7.567, 7.876, 11.598], [9.727, 5.754, 18.404], [6.977, 9.554, 12.204], [4.965, 3.261, 14.488], [8.293, 1.578, 16.555], [0.732, 4.086, 13.51], [2.562, 6.461, 17.438], [6.777, 9.588, 15.505], [7.822, 8.036, 15.837]]}, "structure_after_r2SCAN": {"cell_angstrom": [10.5, 10.5, 30.0], "elements": "O Si O Si O O O Si Si Si Si O O O O O O O Si O O O O O O O O Si Si O O O Si Si Si Si O O O O O Si O Si Si O O Si O O O Si Si Si O O Si O O O O O O O O O O Si Si O O Si O O O O Hf O Hf O Hf O O O O O O O Hf O O O O Hf O Hf Hf Hf Hf Hf O O O O O O O O Hf Hf O O O O O O O O Hf Hf O O Hf O Hf O O Hf O Hf O Hf O O Hf O Hf O Hf Hf O Hf O O O O O Te Te O O O O O O Sn O O O O O Te Sn Te Sn O Sn O", "tags": "111000110111011110001100110111010010110011110001111000000001000001000001122112111111121221121221221122221211112111222112122222222112112122121122111111111111111111111111", "positions_angstrom": [[7.531, 8.992, 18.918], [1.452, 1.299, 14.742], [7.996, 1.417, 10.484], [8.991, 2.382, 6.518], [5.299, 9.043, 7.417], [9.316, 6.219, 5.432], [6.897, 3.567, 17.061], [9.531, 1.769, 10.729], [4.609, 7.704, 8.0], [3.115, 2.203, 12.398], [8.067, 5.105, 14.093], [2.076, 9.974, 10.308], [9.418, 9.768, 7.779], [9.237, 3.995, 14.0], [7.291, 5.729, 10.272], [2.917, 6.716, 11.722], [4.149, 5.206, 9.878], [3.86, 3.095, 8.305], [1.38, 1.75, 6.877], [6.755, 5.609, 5.424], [1.777, 4.291, 9.724], [4.514, 7.722, 9.644], [10.026, 8.776, 5.431], [5.055, 3.831, 6.165], [7.912, 6.095, 12.818], [6.047, 2.872, 9.555], [8.08, 2.36, 7.872], [4.241, 6.544, 10.731], [0.284, 4.524, 10.277], [2.568, 3.674, 12.827], [10.437, 7.407, 7.629], [4.933, 8.416, 18.647], [5.292, 5.45, 6.098], [2.692, 6.386, 6.449], [2.648, 0.836, 9.575], [8.342, 5.941, 9.057], [5.431, 6.524, 11.836], [9.847, 5.618, 9.573], [0.071, 2.704, 6.79], [8.96, 0.892, 5.813], [4.684, 2.301, 12.889], [9.92, 10.759, 13.1], [0.272, 4.934, 11.821], [0.558, 9.743, 10.703], [9.948, 10.167, 6.281], [8.339, 5.241, 7.617], [8.464, 3.611, 5.599], [7.09, 1.852, 9.091], [9.918, 1.709, 12.34], [0.286, 9.65, 12.302], [6.663, 4.335, 14.302], [4.161, 2.634, 6.783], [5.199, 0.071, 7.932], [8.218, 5.172, 5.998], [0.951, 0.298, 6.278], [2.693, 2.35, 6.111], [10.4, 7.28, 5.999], [2.547, 5.174, 7.542], [3.906, 0.121, 8.91], [10.393, 8.468, 10.019], [8.208, 7.57, 8.898], [5.4, 6.366, 7.465], [3.919, 6.022, 5.414], [6.625, 0.3, 8.639], [1.715, 1.569, 8.44], [2.95, 1.824, 10.841], [4.995, 1.237, 6.806], [9.597, 8.398, 8.629], [3.162, 4.442, 8.87], [3.12, 7.67, 7.343], [1.366, 6.71, 5.597], [7.035, 6.618, 11.596], [2.599, 1.949, 18.603], [1.682, 10.797, 24.496], [1.684, 7.3, 24.5], [3.008, 9.866, 18.165], [9.477, 5.676, 20.292], [1.681, 3.797, 24.496], [1.084, 7.334, 18.826], [5.282, 7.574, 20.935], [3.818, 2.068, 20.377], [7.652, 11.31, 17.248], [0.061, 7.422, 20.808], [0.174, 9.192, 18.824], [10.294, 1.694, 18.666], [4.088, 5.55, 22.486], [5.149, 1.93, 18.652], [9.337, 5.555, 22.485], [2.833, 9.048, 24.071], [5.32, 10.696, 20.661], [0.094, 10.837, 20.843], [9.341, 9.047, 22.487], [7.258, 1.686, 14.907], [2.83, 2.048, 24.068], [6.608, 2.05, 22.683], [9.136, 9.008, 20.34], [0.247, 10.798, 22.966], [5.498, 7.299, 22.97], [3.78, 1.501, 17.054], [6.765, 10.961, 19.184], [9.334, 2.054, 22.484], [1.362, 5.55, 22.682], [9.374, 10.802, 24.434], [9.372, 3.802, 24.436], [6.654, 6.736, 17.446], [9.375, 7.299, 24.442], [1.051, 2.837, 14.992], [7.603, 5.154, 19.56], [1.235, 10.943, 19.108], [8.342, 7.265, 16.802], [6.612, 5.551, 22.68], [2.704, 7.499, 20.201], [10.049, 3.817, 20.826], [8.097, 7.284, 20.683], [4.084, 2.049, 22.486], [6.935, 7.299, 24.499], [4.125, 10.8, 24.444], [0.037, 0.445, 14.569], [6.495, 7.06, 19.436], [8.079, 2.05, 24.068], [4.212, 2.974, 15.874], [4.125, 7.297, 24.439], [8.084, 9.048, 24.07], [1.367, 9.049, 22.68], [2.83, 5.547, 24.07], [6.931, 3.801, 24.497], [6.615, 9.048, 22.682], [5.494, 3.8, 22.97], [6.933, 10.798, 24.497], [6.191, 3.862, 19.032], [1.353, 5.935, 14.177], [5.495, 10.798, 22.971], [5.403, 3.421, 20.824], [8.104, 10.766, 20.622], [0.245, 3.8, 22.967], [4.817, 5.464, 19.231], [8.082, 5.55, 24.07], [1.359, 2.049, 22.679], [9.326, 2.002, 20.363], [0.247, 7.3, 22.97], [2.72, 3.633, 20.795], [3.917, 9.105, 20.426], [4.09, 9.055, 22.489], [4.121, 3.799, 24.438], [5.901, 9.682, 13.748], [8.361, 10.241, 13.153], [2.289, 1.126, 13.334], [2.872, 6.847, 13.647], [3.889, 8.559, 17.072], [8.493, 6.011, 15.361], [5.126, 10.439, 16.61], [9.993, 3.125, 10.091], [2.705, 10.763, 20.601], [1.22, 5.493, 19.523], [10.325, 0.534, 10.102], [3.137, 5.482, 20.419], [4.174, 5.666, 14.258], [2.263, 0.678, 15.973], [7.592, 2.367, 19.435], [7.327, 8.259, 11.535], [9.673, 6.691, 18.298], [6.788, 9.975, 12.108], [4.829, 3.767, 14.211], [8.205, 2.456, 16.386], [0.675, 4.122, 13.527], [2.435, 7.351, 17.319], [6.791, 10.326, 15.493], [8.052, 8.914, 15.794]]}, "run_times": ["melt and quench of 2 cells with the learned potential PET-MAD, 64 runs (168 atoms): 2,907 to 5,144 s each on 4 vCPUs (AMD EPYC).", "r²SCAN relaxation, 128 runs (168 atoms): 144 to 926 s each on 16 vCPUs (AMD EPYC, Intel Xeon).", "HSE06 single point, 4 runs (168 atoms): 432 to 620 s each on 16 vCPUs (AMD EPYC)."]}